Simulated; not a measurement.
{"formula": "SrAg2Au", "space_group": "Cmcm", "property": "electric field gradients and quadrupole couplings", "method": {"name": "r²SCAN", "program": "dft", "known_error": "These runs use's own PAW data, which differ from the ground state's."}, "notes": ["The gradients are for atoms at rest. Vzz is the tensor's principal value of largest size. A coupling is the size of eQVzz/h, for the isotope's tabulated quadrupole moment Q (Stone, IAEA, INDC(NDS)-0833, 2021).", "Spin–orbit coupling is left out, which can move the gradients at and beside Au. In our tests it moved some heavy elements' by next to nothing, and Bi's in Bi₂Se₃ by over half."], "caution": "Some of these results are doubtful; see the notes after them.", "structure": {"cell": {"a": 4.655, "b": 10.626, "c": 7.451}, "sites": [["Sr", "4c", 0, 0.0815, 0.25], ["Ag", "8f", 0, 0.3731, 0.0599], ["Au", "4c", 0, 0.7885, 0.25]], "relaxed_in": "r²SCAN", "starting_structure": "a calculated one from the Alexandria database"}, "values": {"sites": {"Sr": {"Vzz_1e21_V_per_m2": 3.9, "asymmetry": 0.04, "isotope": "87Sr", "quadrupole_coupling_size_MHz": 28.8, "highest_NQR_line_MHz": 4.8}, "Ag": {"Vzz_1e21_V_per_m2": 2.15, "asymmetry": 0.35}, "Au": {"Vzz_1e21_V_per_m2": 18.3, "asymmetry": 0.15, "Vzz_axis": "along b (towards a neighbouring Sr)", "isotope": "197Au", "quadrupole_coupling_size_MHz": 242, "highest_NQR_line_MHz": 121}}}, "ground_state": {"method": "r²SCAN", "program": "dft", "energy_above_hull_meV_per_atom": 35, "magnetic_order": "none"}, "notes_on_the_results": {"notes": ["By Löwdin's projections in the DFT code, Au's d orbitals hold 9.76 electrons, and dxy + dx²−y² − (dxz + dyz)/2 − dz² is +0.02, with z along the axis of Vzz. These counts move charge from anions to cations, so they compare only between sites with like neighbours, and to about 0.03 electron. A positive imbalance makes Vzz more positive, but uneven p orbitals, which aren't counted, often outweigh it.", "The gradient at Au is less sure than the known error says. Those of linear gold(I) were 11 to 38% too small, and those of square-planar gold(III) up to 1.9 mm/s off, most of all where the measured one is near zero.", "At Sr and Ag, a coarser mesh of k-points may change the gradient by up to a quarter, or by 0.04 × 10²¹ V/m² where it is small."]}, "run_times": {"this_property": ["r²SCAN single point with electric field gradients (8 atoms, 2,240 k-points): 3.6 min on 4 vCPUs (Intel Xeon).", "r²SCAN single point with electric field gradients on a coarser k-mesh as a check (8 atoms, 1,120 k-points): 2.1 min on 4 vCPUs (Intel Xeon).", "r²SCAN single point (8 atoms, 540 k-points): 68 s on 4 vCPUs (Intel Xeon).", "Together these used 27 vCPU-minutes."]}}